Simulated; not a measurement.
{"formula": "NbCo9Al2", "space_group": "P4/mmm", "property": "Bader charges", "method": {"name": "r²SCAN, with Bader's analysis of the density", "program": "our DFT code", "known_error": "In our tests on over 100 crystals, our DFT code's and VASP's mean charges of an element differed by 0.01 e in the median, and by about 0.3 e at most, in perchlorates, where our DFT code's match a calculation with all the electrons."}, "notes": ["Sites are numbered by element in the order of the structure's list, and are given only where an element's atoms differ by 0.05 e or more.", "A Bader charge is not an oxidation state: in a salt it's usually smaller, and in an alloy it also counts how the atoms share the space.", "Our own script averages the atoms' charges, and gives any maximum of the density on a bond between two like atoms of a non-metal or metalloid to those atoms.", "Electrons between the atoms, as in an electride, count as an atom's unless the density has a maximum there.", "The remaining notes are on the crystal's structure and ground state.", "r²SCAN puts the magnetic metals Cr, Fe and Co too low in energy beside many of their compounds, so one that has been made can seem unstable, most of all where that element is among its competing phases.", "r²SCAN can give a metal moments that are too large, or that the real one lacks, and can choose the wrong order."], "caution": "The crystal's structure or ground state is in some doubt; see the notes after the results.", "structure": {"cell": {"a": 4.011, "c": 8.791}, "sites": [["Nb", "1a", 0, 0, 0], ["Co", "1c", 0.5, 0.5, 0], ["Co", "2e", 0, 0.5, 0.5], ["Co", "2h", 0.5, 0.5, 0.338], ["Co", "4i", 0, 0.5, 0.178], ["Al", "2g", 0, 0, 0.3402]], "relaxed_in": "r²SCAN", "starting_structure": "a guess, made by putting other elements into another crystal's structure, and relaxing or resizing it with learned potentials"}, "values": {"mean_charges_e": {"Nb": 1.13, "Co": -0.54, "Al": 1.88}, "charges_of_unlike_sites_e": {"Co1": -0.13, "Co2": -0.99, "Co3": -0.02, "Co4": -0.69}, "mean_basin_volumes_Å3": {"Nb": 12.7, "Co": 13.1, "Al": 5.5}}, "ground_state": {"method": "r²SCAN", "program": "our DFT code", "energy_above_hull_meV_per_atom": 89, "magnetic_order": "ferromagnetic"}, "notes_on_the_results": {"notes": ["The remaining notes are on the crystal's structure and ground state.", "The crystal's relaxation moved far from the starting structure."]}, "run_times": {"this_property": ["Our DFT code, r²SCAN single point with Bader charges (12 atoms, 576 k-points, spin-polarised): 56 s on 16 vCPUs (Intel Xeon)."]}}